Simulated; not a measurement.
{"formula": "TiAl3", "space_group": "I4/mmm", "property": "relaxed structure and ground state", "method": {"name": "OFR2", "program": "VASP 6.6.1", "in_general": "The crystal is relaxed with density functional theory in VASP, a plane-wave PAW code, using OFR2, a meta-GGA functional that takes the density's Laplacian in place of the orbitals' kinetic energy, with spin. DFT starts from a learned potential's guess (PET-MAD or PET-OMat) where that lies near the starting structure, and from the starting structure too where the guess goes far. A few collinear magnetic orders are tried wherever a moment survives, and the relaxation keeps the starting symmetry unless such an order lowers it. All this is at 0 K, for perfectly ordered crystals, without zero-point energy, spin–orbit coupling, a Hubbard U or long-range dispersion forces. VASP gives the energies, forces and stresses, and our own optimiser moves the atoms and the cell, with the stress corrected for the finite cutoff. In our tests 14 of 17 magnets with up to four atoms gave a result, for 4 to 38 core-hours each, and most larger ones hadn't after three hours on 16 CPUs. Its stress missed its energy's slope by enough to move the volumes of elemental H, Mn and Fe by 4 to 5%, and its forces on Zr were noisy by up to 0.08 eV/Å. Two elements that it doesn't take here converged in it to energies that seem too low by over 0.1 eV per atom, and a compound could do the same.", "caveats": ["In our tests this functional took one or more elements, which it isn't run on, to energies that seem too low by over 0.1 eV per atom. A compound could do the same."]}, "values": {"volume_Å3_per_atom": 15.52, "density_g_per_cm3": 3.45, "formation_energy_eV_per_atom": -0.415, "band_gap_eV": 0.0, "magnetic_order": "none"}, "structure": {"cell": {"a": 3.814, "c": 8.533}, "sites": [["Ti", "2a", 0, 0, 0], ["Al", "2b", 0, 0, 0.5], ["Al", "4d", 0, 0.5, 0.25]], "relaxed_in": "OFR2", "starting_structure": "a calculated one from the Materials Project", "before_relaxation": {"space_group": "I4/mmm", "cell": {"a": 3.822, "c": 8.561}, "sites": [["Ti", "2a", 0, 0, 0], ["Al", "2b", 0, 0, 0.5], ["Al", "4d", 0, 0.5, 0.25]]}}, "notes_on_the_results": {"notes": ["Relaxed TiAl₃: space group I4/mmm, 4 atoms in the primitive cell, 15.52 Å³ per atom, 3.45 g/cm³", "Neighbours: Ti has 12 Al (4 at 2.70 and 8 at 2.86 Å) [cuboctahedron]. Al1 has 4 Ti at 2.70 Å and 8 Al at 2.86 Å [cuboctahedron]. Al2 has 8 Al (4 at 2.70 and 4 at 2.86 Å) and 4 Ti at 2.86 Å [cuboctahedron]. The shortest Ti–Ti distance is 3.81 Å.", "Formation energy: −0.415 eV per atom, from hcp Ti (space group P6_3/mmc) and fcc Al (space group Fm-3m).", "Magnetism: no moments survive from a start with parallel spins.", "Band gap (OFR2): none, so it is a metal. The density of states at the Fermi level, averaged over about 0.1 eV, is 0.42 per eV per atom."]}, "run_times": {"this_calculation": ["VASP, OFR2 single point (4 atoms, 75 k-points, spin-polarised, light settings): 40 s on 4 vCPUs (AMD EPYC).", "The learned potential PET-OMat, finite-difference Hessian to precondition DFT's relaxation, 2 runs (4 atoms): 8 to 9 s each on 4 vCPUs (Intel Xeon).", "VASP, OFR2 relaxation (4 atoms, 400 k-points, 3 steps): 2.0 min on 4 vCPUs (AMD EPYC).", "VASP, OFR2 relaxation (4 atoms, 2,025 k-points, 3 steps): 2.0 min on 16 vCPUs (Intel Xeon).", "VASP, OFR2 single point with band energies (4 atoms, 800 k-points, bands at 172 k-points): 1.8 min on 4 vCPUs (AMD EPYC).", "Together these used 52 vCPU-minutes."]}}